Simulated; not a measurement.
{"formula": "BaZn2As2", "space_group": "Pnma", "property": "point defect", "of": {"defect": "C on As's site", "site": ["As", "4c", 0.3504, 0.25, 0.0399]}, "method": {"name": "HSE06 supercell at one k-point, with the atoms held where r²SCAN left them after a search in PBEsol, and corrected for its size", "program": "VASP 6.6.1, with our DFT code for the band gap and the permittivities, and pydefect 0.10.1 for the correction", "known_error": "Only two deep acceptors' levels were checked, which were 0.06 and 0.13 eV deeper than measured."}, "notes": ["Only the nearest neighbours are listed, so longer bonds may be left out.", "A shallow level's depth isn't the hybrid's own, since the model takes its mass and permittivity from the study in r²SCAN."], "caution": "Some of these results are doubtful; see the notes after them.", "values": {"host_band_gap_eV": 0.78, "stable_charges": [0, -1], "transition_levels": [{"charges": "0/-1", "above_valence_band_eV": 0.0, "below_conduction_band_eV": 0.78, "kind": "shallow acceptor"}]}, "structure": {"cell": {"a": 10.032, "b": 4.246, "c": 10.874}, "sites": [["Ba", "4c", 0.247, 0.25, 0.3262], ["Zn", "4c", 0.048, 0.25, 0.6172], ["Zn", "4c", 0.099, 0.25, 0.0505], ["As", "4c", 0.3504, 0.25, 0.0399], ["As", "4c", 0.4788, 0.25, 0.6595]], "relaxed_in": "r²SCAN", "starting_structure": "a measured one from the Crystallography Open Database"}, "ground_state": {"method": "r²SCAN", "program": "our DFT code", "energy_above_hull_meV_per_atom": 0, "magnetic_order": "none"}, "notes_on_the_results": {"notes": ["Charges from +1 to −1 were calculated, in a supercell of 60 atoms whose images lie 10.0 Å apart. There, at one mean-value k-point, away from Γ, VASP relaxed nine defect structures with PBEsol, and then, with r²SCAN, the best at each charge that the defect held. A relaxation stops, often at its first step in the second functional, once it is predicted to gain under 4 meV more in the first or 8 meV in the second, and that gain is counted. One that runs out of steps may have up to 50 meV left. The size correction (after Kumagai and Oba) uses a static permittivity of 19 to 24 by axis, from our DFT code's perturbation theory with r²SCAN. That functional gives this crystal a direct gap of only 0.54 eV, so the permittivity is a rough one, from a coarse k-mesh that avoids the points of high symmetry. Of two sites it is on the one that is lowest at a charge of −1, by 0.31 eV in PBEsol. Its other charges were started only there, and on another site its levels may differ.", "VASP then ran HSE06 on two of the defect's structures and on the perfect cell, with the atoms held. Those are the states that were stable in r²SCAN or might become so, and the hybrid hasn't tested any other charge. The valence-band top is the perfect cell's highest level, moved by r²SCAN's step from its k-point to the true top, and the gap of 0.8 eV is HSE06's by our DFT code.", "As the Fermi level rises through the gap, the defect's charge goes from 0 to −1. (0/−1) is shallow: no deeper state of its hole was found, and a hydrogen-like model with a calculated band mass of 0.32 free-electron masses binds it by under 0.01 eV. No positive state was found to be stable in the gap.", "Counting from the valence-band top, the study from r²SCAN's energies, in the same gap, has (0/−1) shallow, under 0.01 eV from the valence-band top by a hydrogen-like model.", "At a charge of −1, it has 4 Zn at 2.07 to 2.15 Å and 3 Ba at 3.19 to 3.31 Å, where As had 4 Zn at 2.50 to 2.62 Å and 3 Ba at 3.29 Å.", "In HSE06 some of the charge is in a band at a charge of 0, so that state is left out.", "These further numbers aren't settled. A state at a charge of 0 isn't counted, since some of the charge is in a band. If it is counted, then by HSE06's own states, at 0 and −1, (0/−1) lies 0.08 eV inside the valence band. The energy of so spread a hole depends on the cell. At its one k-point, the perfect crystal's highest filled level lies 0.26 eV below the valence-band top, and the hole gains up to 0.09 eV by exchange with itself.", "The remaining notes are on the crystal's structure and ground state.", "Learned potentials relaxed some other structures of this formula and put them higher, and DFT didn't calculate them, so one may still be lower.", "At its size, the gap in r²SCAN is typically 20 to 40% too narrow, by our tests, and can be under half the real one."]}, "run_times": {"this_property": ["Our DFT code, r²SCAN single point (20 atoms, 24 k-points): 17 s on 4 vCPUs (Intel Xeon 6975P-C).", "Our DFT code, HSE06 single point (20 atoms, 32 k-points): 1.8 min on 32 vCPUs (AMD EPYC).", "Our DFT code, r²SCAN single point with band energies (20 atoms, 63 k-points, bands at 4 k-points): 18 s on 4 vCPUs (AMD EPYC 9R45).", "Our DFT code, r²SCAN DFPT permittivity and Born charges with their ground state (20 atoms, 20 k-points): 46 s on one H100 GPU.", "Our DFT code, r²SCAN DFPT Γ-point phonons with their ground state (20 atoms, 20 k-points): 24 min on 16 vCPUs (AMD EPYC).", "pydefect, finite-size charge corrections, 9 runs: 2 to 3 s each on 4 vCPUs, summing to 26 s.", "Its runs, timed or not, include those on the perfect crystal, and the semilocal search for the defect's structures."]}}